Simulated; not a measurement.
{"property": "how strain changes a point defect's energies", "host": "rock-salt TiC", "formula": "TiC", "defect": "Fe on a site of Ti", "symbol": "Fe_Ti", "method": "Plane-wave PAW DFT, in a supercell of 128 sites with 6×6×6 k-points, Methfessel–Paxton smearing of 0.2 eV and the defect's own symmetry, at 0 K and without vibrations, dispersion or spin–orbit coupling. It started on that site and was rattled and relaxed, and no other site was searched. PBEsol relaxed the atoms to 0.005 eV/Å without strain, and to 0.01 at each strain of the series. r²SCAN and RPBE each moved the atoms again, without strain. Each method has its own lattice and elastic constants, and its cutoff's middle is 390 eV in PBEsol, 570 eV in r²SCAN and 390 eV in RPBE. Each relaxed cell was searched for lower electronic states of that symmetry. A strained one starts from the unstrained structure and magnetic order, so another form may come lower under strain. Dipoles come from the stress less the perfect supercell's, averaged over the defect's own symmetry.", "known_error": "On about 4×4×4 k-points the main method (PBEsol, or RPBE in Fe, Co and Ni) missed 63 measured volumes of solutes and vacancies in elemental metals by just over 25% of their mean size on average, with every clear sign right, which narrowly fails a mark that was set beforehand. It was worst in iron and for both vacancies that were checked, whose contractions came out about twice the measured ones. No compound was checked. The series' departures from straight lines depend on the k-mesh, and are unsure.", "definitions": "Strain and stress are positive in tension. The conventional cell's a lies along x and its b in the plane of x and y, and tensors are listed as xx, yy, zz, yz, xz and xy. The elastic dipole is minus the formation energy's slope in the strain, with the atoms' chemical potentials fixed. The relaxation volume is that energy's slope in the pressure, where 1 Å³ is 6.24 meV/GPa. It's the crystal's change of volume at a fixed number of sites. An atom's listed neighbours are only its nearest, and may leave out bonds that are over about a tenth longer. Under biaxial strain the crystal is a film on the named plane with a free face, and under uniaxial stress a bar along the named direction with free sides, both by linear elasticity.", "notes": [], "host_crystal": {"space_group": "Fm-3m", "a_b_c_Å": {"PBEsol": [4.293, 4.293, 4.293], "r²SCAN": [4.328, 4.328, 4.328], "RPBE": [4.359, 4.359, 4.359]}, "volume_per_atom_Å3": {"PBEsol": 9.89, "r²SCAN": 10.13, "RPBE": 10.36}, "bulk_modulus_GPa": {"PBEsol": 268, "r²SCAN": 263, "RPBE": 238}, "elastic_constants_in_PBEsol_GPa": {"C11": 556, "C12": 124, "C44": 173}}, "structure_in_PBEsol": {"point_group_within_0.04_Å": "m-3m", "in_words": "One Fe has 6 C at 2.10 Å, and lies on a site of Ti, which in the perfect crystal has 6 neighbours at a mean 2.15 Å. The largest moments, in μB, are 1.69 on Fe.", "nearest_atoms_Å": ["Fe 0.00 0.00 0.00", "C 2.10 0.00 0.00", "C 0.00 0.00 -2.10", "C 0.00 0.00 2.10", "C 0.00 -2.10 0.00", "C 0.00 2.10 0.00", "C -2.10 0.00 0.00"]}, "change_in_the_cell's_moment_μB": {"PBEsol": 2.1, "r²SCAN": 2.5, "RPBE": 2.2}, "guest's_moment_μB": {"PBEsol": 1.7, "r²SCAN": 2.3, "RPBE": 1.9}, "Bader_charges_and_volumes_in_PBEsol": "Fe +0.95 e and 8.7 Å³; the perfect host's C -1.66 e and 11.8 Å³; the perfect host's Ti +1.66 e and 8.0 Å³", "elastic_dipole_eV": {"PBEsol": [-6.2, -6.2, -6.2, 0.0, 0.0, 0.0], "r²SCAN": [-5.4, -5.4, -5.4, 0.0, 0.0, 0.0], "RPBE": [-5.3, -5.3, -5.3, 0.0, 0.0, 0.0]}, "relaxation_volume_Å3": {"PBEsol": -3.7, "r²SCAN": -3.3, "RPBE": -3.6}, "slopes_of_the_formation_energy": {"meV_per_%_of_biaxial_strain": {"(0 0 1)": {"PBEsol": 97, "r²SCAN": 81, "RPBE": 80}}, "meV_per_%_of_strain_under_uniaxial_stress": {"[1 0 0]": {"PBEsol": 40, "r²SCAN": 33, "RPBE": 32}}}, "agreement_of_the_methods": "Each of the defect's volumes and slopes has 3 methods. Of the 3 that aren't close to zero, they agree on every sign, and their range is a median 17% of the largest size.", "series_in_PBEsol": {"hydrostatic_pressure": {"volume_change_%": [-1.5, 0.0, 1.5], "pressure_GPa": [4.15, 0.0, -3.89], "defect": {"change_in_formation_energy_meV": [-96, 0, 91], "mean_distance_from_Fe_to_its_6_nearest_C_Å": [2.092, 2.103, 2.114]}}, "biaxial_strain_on_(0 0 1)": {"strain_%": [-2.0, -1.0, 0.0, 1.0, 2.0], "stress_GPa": [-14.02, -6.61, 0.0, 5.9, 11.16], "volume_change_per_unit_strain": 1.55, "defect": {"change_in_formation_energy_meV": [-217, -102, 0, 91, 171], "mean_distance_from_Fe_to_its_6_nearest_C_Å": [2.08, 2.092, 2.103, 2.115, 2.126]}}, "uniaxial_stress_along_[1 0 0]": {"strain_%": [-1.0, 0.0, 1.0], "stress_GPa": [-5.38, 0.0, 4.84], "volume_change_per_unit_strain": 0.64, "defect": {"change_in_formation_energy_meV": [-42, 0, 37], "mean_distance_from_Fe_to_its_6_nearest_C_Å": [2.098, 2.103, 2.108]}}}, "run_times": ["PBEsol relaxation, in the DFT code (128 atoms): 39 s on 32 vCPUs (Intel Xeon).", "PBEsol relaxation and search for lower states of the perfect supercell, in the DFT code (128 atoms): 54 s on 32 vCPUs (AMD EPYC).", "PBEsol relaxation and search for lower states, in the DFT code (128 atoms): 267 s on 32 vCPUs (AMD EPYC).", "PBEsol relaxations and searches for lower states under strain of the perfect supercell, in the DFT code, 3 runs (128 atoms): 163 to 793 s each on 32 vCPUs (AMD EPYC).", "PBEsol relaxations and searches for lower states under strain, in the DFT code, 3 runs (128 atoms): 368 to 1,084 s each on 32 vCPUs (AMD EPYC 9755, Intel Xeon).", "r²SCAN relaxation and search for lower states of the perfect supercell, in the DFT code (128 atoms): 175 s on 32 vCPUs (Intel Xeon).", "r²SCAN relaxation and search for lower states, in the DFT code (128 atoms): 396 s on 32 vCPUs (Intel Xeon).", "RPBE relaxation and search for lower states of the perfect supercell, in the DFT code (128 atoms): 79 s on 32 vCPUs (AMD EPYC).", "RPBE relaxation and search for lower states, in the DFT code (128 atoms): 114 s on 32 vCPUs (AMD EPYC)."]}